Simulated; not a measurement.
{"formula": "HgZnSe2", "space_group": "I-42d", "property": "point defect", "of": {"defect": "interstitial Hg"}, "method": {"name": "HSE06 supercell at one k-point, with the atoms held where r²SCAN+rVV10 left them after a search in PBEsol, and corrected for its size", "program": "VASP 6.6.1, with our DFT code for the band gap and the permittivities, and pydefect 0.10.1 for the correction"}, "notes": ["Charges from +2 to 0 were calculated, in a supercell of 48 atoms whose images lie 11.0 Å apart. There, at one mean-value k-point, away from Γ, VASP relaxed eight defect structures with PBEsol, and then, with r²SCAN+rVV10, the best at each charge that the defect held. A relaxation stops, often at its first step in the second functional, once it is predicted to gain under 4 meV more in the first or 8 meV in the second, and that gain is counted. One that runs out of steps may have up to 50 meV left. The size correction (after Kumagai and Oba) uses a static permittivity of 14.5 to 17.3 by axis, from our DFT code's perturbation theory with r²SCAN. That functional gives this crystal a direct gap of only 0.48 eV, so the permittivity is a rough one, from a coarse k-mesh that avoids the points of high symmetry.", "Only its likeliest places were calculated, so a lower one may have been missed. Only the nearest neighbours are listed, so longer bonds may be left out.", "A shallow level's depth isn't the hybrid's own, since the model takes its mass and permittivity from the study in r²SCAN."], "caution": "Some of these results are doubtful; see the notes after them.", "values": {"host_band_gap_eV": 1.0, "stable_charges": [2, 1, 0], "further_charges_may_be_stable": true, "transition_levels": [{"charges": "+2/+1", "above_valence_band_eV": 0.98, "below_conduction_band_eV": 0.02, "kind": "shallow donor"}, {"charges": "+1/0", "above_valence_band_eV": 1.0, "below_conduction_band_eV": 0.0, "kind": "shallow donor"}]}, "structure": {"cell": {"a": 5.914, "c": 11.631}, "sites": [["Hg", "4a", 0, 0, 0], ["Zn", "4b", 0, 0, 0.5], ["Se", "8d", 0.2815, 0.25, 0.125]], "relaxed_in": "r²SCAN+rVV10", "starting_structure": "a calculated one from the Alexandria database"}, "ground_state": {"method": "r²SCAN+rVV10", "program": "our DFT code", "energy_above_hull_meV_per_atom": 17, "magnetic_order": "none"}, "notes_on_the_results": {"notes": ["VASP then ran HSE06 on three of the defect's structures and on the perfect cell, with the atoms held. Those are the states that were stable in r²SCAN or might become so, and the hybrid hasn't tested any other charge. The valence-band top is the perfect cell's highest level, moved by r²SCAN's step from its k-point to the true top, and the gap of 1.0 eV is HSE06's by our DFT code. These values leave out spin–orbit coupling, which narrows the ground state's gap by 0.08 eV.", "As the Fermi level rises through the gap, the defect's charge goes from +2 to +1, then 0. (+2/+1) is shallow: no deeper state of its electron was found, and a hydrogen-like model with a calculated band mass of 0.076 free-electron masses binds it by roughly 0.017 eV. (+1/0) is shallow: no deeper state of its electron was found, and a hydrogen-like model with a calculated band mass of 0.076 free-electron masses binds it by under 0.01 eV. No negative state was found to be stable in the gap.", "Counting from the valence-band top, the study from r²SCAN+rVV10's energies, in the same gap, has (+2/+1) shallow, about 0.017 eV from the conduction-band bottom by a hydrogen-like model; (+1/0) shallow, under 0.01 eV from the conduction-band bottom by a hydrogen-like model.", "At a charge of +2, it has 4 Se at 2.59 to 2.78 Å, 1 Hg at 3.01 Å and 2 Zn at 3.09 Å.", "No run was made at a negative charge, since the search stops where PBEsol shows no level of the defect's own for more electrons, so such a state isn't ruled out.", "The remaining notes are on the crystal's structure and ground state.", "Only estimates put some other structures of this formula higher, so one may still be lower. They rest partly on a stored DFT result in our DFT code's r²SCAN, shifted by a fit to the scale of our DFT code's r²SCAN+rVV10, and partly on a structure that a learned potential relaxed, and DFT didn't.", "In r²SCAN+rVV10, a gap as narrow as this crystal's is often half the real one, or less."], "on_the_method": {"known_error": "This sort of defect wasn't checked systematically, but donors' levels deeper than 0.1 eV were 0.3 eV from measured ones on average, and anion vacancies' 0.5 eV."}}, "run_times": {"this_property": ["Our DFT code, r²SCAN single point, 2 runs (8 atoms): 8 s (75 k-points) and 15 s (200 k-points) on 4 vCPUs (AMD EPYC).", "Our DFT code, r²SCAN single point with band energies, 2 runs (8 atoms, 147 k-points): 8 s (bands at 3 k-points) and 23 s (bands at 70 k-points) on 4 vCPUs (AMD EPYC).", "Our DFT code, HSE06 single point (8 atoms, 75 k-points): 44 s on 16 vCPUs (Intel Xeon).", "Our DFT code, r²SCAN single point with band energies (8 atoms, 5×5×5 k-mesh, bands at 4 k-points): 14 s on 4 vCPUs (Intel Xeon).", "Our DFT code, r²SCAN DFPT permittivity and Born charges with their ground state (8 atoms, 75 k-points): 23 min on 4 vCPUs (Intel Xeon).", "Our DFT code, r²SCAN DFPT Γ-point phonons with their ground state (8 atoms, 75 k-points): 12 min on 16 vCPUs (Intel Xeon).", "pydefect, finite-size charge corrections, 10 runs: 2 to 3 s each on 4 vCPUs (AMD EPYC), summing to 26 s.", "Its runs, timed or not, include those on the perfect crystal, and the semilocal search for the defect's structures."]}}